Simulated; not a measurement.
{"material": "amorphous Al₀.₈Ti₀.₂O₁.₆ on 4H-SiC", "family": "amorphous insulators on GaN and silicon carbide", "design": {"channel": "4H-SiC", "host": "Al", "guest": "Ti", "share": 0.2, "nitrogen": 0}, "what": "one periodic stack of amorphous Al₀.₈Ti₀.₂O₁.₆ and 4H-SiC(0001), with two interfaces", "formula": "Al32Ti8C120H24O76Si120", "method": "Quenched from the melt with the learned potential PET-MAD, and partly relaxed in r²SCAN with the channel's inner planes held. The barriers use this stack's line-up, HSE06 edges for the channel, and dielectric-dependent PBE0 edges for the vibrating glass. The channel is two mirrored halves, whose backs are capped with hydrogen and face each other across a gap.", "check_against_measurements": {"summary": "Barriers for holes were compared with 18 photoemission values from three groups, mostly of simple oxides on GaN. A change of insulator within one group's values was 0.63 eV off, against 1.03 eV for predicting no change, but among the metal oxides alone it was hardly better than predicting no change. Barriers for electrons failed the same check (1.6 eV off, no better than no change), and oxynitrides, the interface's own dipole and the other properties are unchecked.", "properties": {"barrier for holes": {"bar": "missed, with an error in a change of 0.63 eV, where 0.5 was allowed and predicting no change gives 1.03", "least_change_taken_as_resolved": "0.65 eV"}}, "failed": {"barrier for electrons": "an error in a change of 1.63 eV, against a bar of 0.50 and 1.60 for predicting no change"}}, "known_limit": "Against 12 measured cases on GaN and SiC, ten of this method's conduction edges were within about 0.8 eV, as often high as low. MgO's was about 3 eV too low, and that of an oxide of Al and Ti 1.5 eV too high. So a change in the barrier for electrons between insulators was no better than predicting none.", "caveats": ["By our own rule, a cell is partly crystallised if its cations' strongest Bragg peak is over half a perfect crystal's. Glassy ones have 0.15 to 0.4 of it, and some lie between.", "The hybrid's gaps of these glasses can miss those of real films by about 2 eV either way. Silica's is 9.9 eV against a measured 8.9 (Afanas'ev and Stesmans, 2000), and MgO's barriers on GaN are 2.3 eV for holes and 0.1 for electrons, against a measured 1.2 and 2.8 (Supardan and colleagues, 2019)."], "why_null": "On GaN, this method put the conduction edge about 3 eV too low for MgO, and 1.5 eV too high for an oxide of Al and Ti, so it gives no barrier for electrons for insulators like those.", "against_photoemission": "This very pair wasn't compared. In the check's Al₂O₃ on 4H-SiC, the insulator's conduction edge over the channel's valence edge is 0.82 eV below one group's measured value, and the barrier for holes is 0.71 eV above one group's measured value. This design may miss by another amount.", "quench_ps": 13.8, "partly_crystallised": false, "strongest_bragg_peak_of_the_cations": 0.229, "barriers_ev": {"electrons": null, "holes": 3.068}, "r2scan_gap_at_one_k_point_ev": 1.567, "largest_force_left_ev_angstrom": 0.038, "structure_from_learned_potential": {"lattice_angstrom": [[9.228, 5.328, 0.0], [-9.228, 5.328, 0.0], [0.0, 0.0, 44.764]], "sites_fractional": [["Si", 0.0043, 0.5149, 0.6148], ["Si", 0.1732, 0.8434, 0.6105], ["Si", 0.0075, 0.0055, 0.6119], ["Si", 0.1684, 0.3382, 0.6133], ["Si", 0.34, 0.6747, 0.6139], ["Si", 0.3358, 0.1735, 0.612], ["Si", 0.5052, 0.5122, 0.6121], ["Si", 0.6713, 0.8452, 0.6107], ["Si", 0.5017, 0.0061, 0.6105], ["Si", 0.6666, 0.3414, 0.6138], ["Si", 0.8351, 0.6733, 0.6108], ["Si", 0.8391, 0.1728, 0.6138], ["C", 0.1728, 0.6737, 0.5989], ["C", 0.3375, 0.0086, 0.597], ["C", 0.1706, 0.1734, 0.5976], ["C", 0.3358, 0.5056, 0.5991], ["C", 0.5025, 0.8393, 0.5971], ["C", 0.5026, 0.342, 0.5988], ["C", 0.6705, 0.6761, 0.5976], ["C", 0.8399, 0.0085, 0.5983], ["C", 0.6723, 0.1756, 0.5993], ["C", 0.8338, 0.5044, 0.5988], ["C", 0.0023, 0.8369, 0.5971], ["C", 0.0017, 0.3425, 0.6002], ["Si", 0.1678, 0.6673, 0.5565], ["Si", 0.3337, 0.0012, 0.5555], ["Si", 0.1674, 0.1679, 0.556], ["Si", 0.3335, 0.5006, 0.5566], ["Si", 0.4997, 0.8338, 0.5557], ["Si", 0.5003, 0.3349, 0.5563], ["Si", 0.6672, 0.6682, 0.5556], ["Si", 0.8346, 0.0018, 0.5561], ["Si", 0.6684, 0.1689, 0.5565], ["Si", 0.8333, 0.5, 0.5564], ["Si", 0.0001, 0.8337, 0.5555], ["Si", 0.9998, 0.335, 0.557], ["C", 0.1667, 0.5, 0.542], ["C", 0.3333, 0.8333, 0.542], ["C", 0.1667, 1.0, 0.542], ["C", 0.3333, 0.3333, 0.542], ["C", 0.5, 0.6667, 0.542], ["C", 0.5, 0.1667, 0.542], ["C", 0.6667, 0.5, 0.542], ["C", 0.8333, 0.8333, 0.542], ["C", 0.6667, 1.0, 0.542], ["C", 0.8333, 0.3333, 0.542], ["C", 0.0, 0.6667, 0.542], ["C", 0.0, 0.1667, 0.542], ["Si", 0.1667, 0.5, 0.4997], ["Si", 0.3333, 0.8333, 0.4997], ["Si", 0.1667, 1.0, 0.4997], ["Si", 0.3333, 0.3333, 0.4997], ["Si", 0.5, 0.6667, 0.4997], ["Si", 0.5, 0.1667, 0.4997], ["Si", 0.6667, 0.5, 0.4997], ["Si", 0.8333, 0.8333, 0.4997], ["Si", 0.6667, 1.0, 0.4997], ["Si", 0.8333, 0.3333, 0.4997], ["Si", 0.0, 0.6667, 0.4997], ["Si", 0.0, 0.1667, 0.4997], ["C", 0.1667, 0.6667, 0.4856], ["C", 0.3333, 0.0, 0.4856], ["C", 0.1667, 0.1667, 0.4856], ["C", 0.3333, 0.5, 0.4856], ["C", 0.5, 0.8333, 0.4856], ["C", 0.5, 0.3333, 0.4856], ["C", 0.6667, 0.6667, 0.4856], ["C", 0.8333, 0.0, 0.4856], ["C", 0.6667, 0.1667, 0.4856], ["C", 0.8333, 0.5, 0.4856], ["C", 0.0, 0.8333, 0.4856], ["C", 0.0, 0.3333, 0.4856], ["Si", 0.1667, 0.6667, 0.4434], ["Si", 0.3333, 0.0, 0.4434], ["Si", 0.1667, 0.1667, 0.4434], ["Si", 0.3333, 0.5, 0.4434], ["Si", 0.5, 0.8333, 0.4434], ["Si", 0.5, 0.3333, 0.4434], ["Si", 0.6667, 0.6667, 0.4434], ["Si", 0.8333, 0.0, 0.4434], ["Si", 0.6667, 0.1667, 0.4434], ["Si", 0.8333, 0.5, 0.4434], ["Si", 0.0, 0.8333, 0.4434], ["Si", 0.0, 0.3333, 0.4434], ["C", 1.0, 0.5, 0.4295], ["C", 0.1667, 0.8333, 0.4295], ["C", 0.0, 0.0, 0.4295], ["C", 0.1667, 0.3333, 0.4295], ["C", 0.3333, 0.6667, 0.4295], ["C", 0.3333, 0.1667, 0.4295], ["C", 0.5, 0.5, 0.4295], ["C", 0.6667, 0.8333, 0.4295], ["C", 0.5, 1.0, 0.4295], ["C", 0.6667, 0.3333, 0.4295], ["C", 0.8333, 0.6667, 0.4295], ["C", 0.8333, 0.1667, 0.4295], ["Si", 1.0, 0.5, 0.3872], ["Si", 0.1667, 0.8333, 0.3872], ["Si", 0.0, 0.0, 0.3872], ["Si", 0.1667, 0.3333, 0.3872], ["Si", 0.3333, 0.6667, 0.3872], ["Si", 0.3333, 0.1667, 0.3872], ["Si", 0.5, 0.5, 0.3872], ["Si", 0.6667, 0.8333, 0.3872], ["Si", 0.5, 1.0, 0.3872], ["Si", 0.6667, 0.3333, 0.3872], ["Si", 0.8333, 0.6667, 0.3872], ["Si", 0.8333, 0.1667, 0.3872], ["C", 0.1667, 0.6667, 0.3731], ["C", 0.3333, 0.0, 0.3731], ["C", 0.1667, 0.1667, 0.3731], ["C", 0.3333, 0.5, 0.3731], ["C", 0.5, 0.8333, 0.3731], ["C", 0.5, 0.3333, 0.3731], ["C", 0.6667, 0.6667, 0.3731], ["C", 0.8333, 0.0, 0.3731], ["C", 0.6667, 0.1667, 0.3731], ["C", 0.8333, 0.5, 0.3731], ["C", 0.0, 0.8333, 0.3731], ["C", 0.0, 0.3333, 0.3731], ["H", 0.1667, 0.6667, 0.3492], ["H", 0.3333, 0.0, 0.3492], ["H", 0.1667, 0.1667, 0.3492], ["H", 0.3333, 0.5, 0.3492], ["H", 0.5, 0.8333, 0.3492], ["H", 0.5, 0.3333, 0.3492], ["H", 0.6667, 0.6667, 0.3492], ["H", 0.8333, 0.0, 0.3492], ["H", 0.6667, 0.1667, 0.3492], ["H", 0.8333, 0.5, 0.3492], ["H", 0.0, 0.8333, 0.3492], ["H", 0.0, 0.3333, 0.3492], ["Si", 0.0009, 0.4994, 0.9984], ["Si", 0.1617, 0.8256, 0.9976], ["Si", 0.0007, 0.9973, 0.9998], ["Si", 0.1628, 0.3308, 0.0013], ["Si", 0.3293, 0.6665, 0.0012], ["Si", 0.3362, 0.1634, 0.9999], ["Si", 0.4907, 0.4973, 0.9987], ["Si", 0.6632, 0.8306, 0.0012], ["Si", 0.5001, 0.9963, 0.0018], ["Si", 0.6676, 0.3331, 0.0001], ["Si", 0.8215, 0.6574, 0.9971], ["Si", 0.8331, 0.1631, 0.0001], ["C", 0.1635, 0.6644, 0.0144], ["C", 0.3303, 0.9943, 0.0133], ["C", 0.1679, 0.1643, 0.0137], ["C", 0.3287, 0.4976, 0.0145], ["C", 0.4986, 0.8315, 0.0154], ["C", 0.4997, 0.3346, 0.0131], ["C", 0.6596, 0.6619, 0.0132], ["C", 0.8328, 0.9967, 0.014], ["C", 0.667, 0.1656, 0.0142], ["C", 0.8329, 0.4987, 0.013], ["C", 0.9941, 0.8269, 0.0118], ["C", 0.9964, 0.3306, 0.0138], ["Si", 0.1658, 0.6664, 0.0561], ["Si", 0.3322, 0.9984, 0.0559], ["Si", 0.1671, 0.1661, 0.0561], ["Si", 0.3328, 0.4996, 0.0564], ["Si", 0.4996, 0.8331, 0.0569], ["Si", 0.5001, 0.3342, 0.0559], ["Si", 0.6654, 0.6654, 0.0558], ["Si", 0.8334, 0.9994, 0.0563], ["Si", 0.6672, 0.1669, 0.0564], ["Si", 0.8337, 0.5003, 0.0556], ["Si", 0.9986, 0.8315, 0.0551], ["Si", 0.9991, 0.3332, 0.0561], ["C", 0.1667, 0.5, 0.0702], ["C", 0.3333, 0.8333, 0.0702], ["C", 0.1667, 1.0, 0.0702], ["C", 0.3333, 0.3333, 0.0702], ["C", 0.5, 0.6667, 0.0702], ["C", 0.5, 0.1667, 0.0702], ["C", 0.6667, 0.5, 0.0702], ["C", 0.8333, 0.8333, 0.0702], ["C", 0.6667, 1.0, 0.0702], ["C", 0.8333, 0.3333, 0.0702], ["C", 0.0, 0.6667, 0.0702], ["C", 0.0, 0.1667, 0.0702], ["Si", 0.1667, 0.5, 0.1125], ["Si", 0.3333, 0.8333, 0.1125], ["Si", 0.1667, 1.0, 0.1125], ["Si", 0.3333, 0.3333, 0.1125], ["Si", 0.5, 0.6667, 0.1125], ["Si", 0.5, 0.1667, 0.1125], ["Si", 0.6667, 0.5, 0.1125], ["Si", 0.8333, 0.8333, 0.1125], ["Si", 0.6667, 1.0, 0.1125], ["Si", 0.8333, 0.3333, 0.1125], ["Si", 0.0, 0.6667, 0.1125], ["Si", 0.0, 0.1667, 0.1125], ["C", 0.1667, 0.6667, 0.1266], ["C", 0.3333, 0.0, 0.1266], ["C", 0.1667, 0.1667, 0.1266], ["C", 0.3333, 0.5, 0.1266], ["C", 0.5, 0.8333, 0.1266], ["C", 0.5, 0.3333, 0.1266], ["C", 0.6667, 0.6667, 0.1266], ["C", 0.8333, 0.0, 0.1266], ["C", 0.6667, 0.1667, 0.1266], ["C", 0.8333, 0.5, 0.1266], ["C", 0.0, 0.8333, 0.1266], ["C", 0.0, 0.3333, 0.1266], ["Si", 0.1667, 0.6667, 0.1688], ["Si", 0.3333, 0.0, 0.1688], ["Si", 0.1667, 0.1667, 0.1688], ["Si", 0.3333, 0.5, 0.1688], ["Si", 0.5, 0.8333, 0.1688], ["Si", 0.5, 0.3333, 0.1688], ["Si", 0.6667, 0.6667, 0.1688], ["Si", 0.8333, 0.0, 0.1688], ["Si", 0.6667, 0.1667, 0.1688], ["Si", 0.8333, 0.5, 0.1688], ["Si", 0.0, 0.8333, 0.1688], ["Si", 0.0, 0.3333, 0.1688], ["C", 1.0, 0.5, 0.1827], ["C", 0.1667, 0.8333, 0.1827], ["C", 0.0, 0.0, 0.1827], ["C", 0.1667, 0.3333, 0.1827], ["C", 0.3333, 0.6667, 0.1827], ["C", 0.3333, 0.1667, 0.1827], ["C", 0.5, 0.5, 0.1827], ["C", 0.6667, 0.8333, 0.1827], ["C", 0.5, 1.0, 0.1827], ["C", 0.6667, 0.3333, 0.1827], ["C", 0.8333, 0.6667, 0.1827], ["C", 0.8333, 0.1667, 0.1827], ["Si", 1.0, 0.5, 0.225], ["Si", 0.1667, 0.8333, 0.225], ["Si", 0.0, 0.0, 0.225], ["Si", 0.1667, 0.3333, 0.225], ["Si", 0.3333, 0.6667, 0.225], ["Si", 0.3333, 0.1667, 0.225], ["Si", 0.5, 0.5, 0.225], ["Si", 0.6667, 0.8333, 0.225], ["Si", 0.5, 1.0, 0.225], ["Si", 0.6667, 0.3333, 0.225], ["Si", 0.8333, 0.6667, 0.225], ["Si", 0.8333, 0.1667, 0.225], ["C", 0.1667, 0.6667, 0.2391], ["C", 0.3333, 0.0, 0.2391], ["C", 0.1667, 0.1667, 0.2391], ["C", 0.3333, 0.5, 0.2391], ["C", 0.5, 0.8333, 0.2391], ["C", 0.5, 0.3333, 0.2391], ["C", 0.6667, 0.6667, 0.2391], ["C", 0.8333, 0.0, 0.2391], ["C", 0.6667, 0.1667, 0.2391], ["C", 0.8333, 0.5, 0.2391], ["C", 0.0, 0.8333, 0.2391], ["C", 0.0, 0.3333, 0.2391], ["H", 0.1667, 0.6667, 0.263], ["H", 0.3333, 0.0, 0.263], ["H", 0.1667, 0.1667, 0.263], ["H", 0.3333, 0.5, 0.263], ["H", 0.5, 0.8333, 0.263], ["H", 0.5, 0.3333, 0.263], ["H", 0.6667, 0.6667, 0.263], ["H", 0.8333, 0.0, 0.263], ["H", 0.6667, 0.1667, 0.263], ["H", 0.8333, 0.5, 0.263], ["H", 0.0, 0.8333, 0.263], ["H", 0.0, 0.3333, 0.263], ["O", 0.4475, 0.2096, 0.8054], ["O", 0.8365, 0.1548, 0.6521], ["O", 0.8098, 0.8369, 0.8161], ["Al", 0.6649, 0.8167, 0.7283], ["Al", 0.6059, 0.2066, 0.8191], ["Al", 0.2718, 0.1219, 0.8234], ["O", 0.0207, 0.2185, 0.7563], ["O", 0.5956, 0.9174, 0.7513], ["Al", 0.6587, 0.2903, 0.7594], ["O", 0.0061, 0.5523, 0.6503], ["O", 0.2104, 0.6811, 0.9076], ["O", 0.5526, 0.7089, 0.8679], ["Al", 0.4213, 0.3584, 0.7882], ["Al", 0.0715, 0.2424, 0.795], ["O", 0.5459, 0.8258, 0.9158], ["O", 0.3386, 0.6749, 0.9652], ["O", 0.51, 0.0159, 0.6465], ["Al", 0.9352, 0.7698, 0.7247], ["O", 0.4214, 0.1424, 0.9085], ["O", 0.365, 0.1627, 0.9638], ["O", 0.3048, 0.6354, 0.8423], ["O", 0.3677, 0.557, 0.9144], ["O", 0.0169, 0.7042, 0.7505], ["O", 0.7832, 0.6307, 0.9618], ["Al", 0.0128, 0.7119, 0.6645], ["O", 0.5319, 0.3732, 0.6991], ["O", 0.1189, 0.9114, 0.893], ["Al", 0.5216, 0.9854, 0.723], ["Al", 0.0362, 0.0809, 0.7345], ["Al", 0.0238, 0.2356, 0.6758], ["O", 0.6444, 0.3486, 0.6512], ["O", 0.0244, 0.0074, 0.6474], ["O", 0.8461, 0.3934, 0.748], ["Ti", 0.7484, 0.9738, 0.8247], ["O", 0.1536, 0.3251, 0.9646], ["O", 0.523, 0.0066, 0.9645], ["Al", 0.5216, 0.7094, 0.6683], ["Al", 0.4895, 0.199, 0.6764], ["Al", 0.5973, 0.0581, 0.8796], ["O", 0.7367, 0.3403, 0.7966], ["O", 0.6617, 0.3219, 0.9631], ["O", 0.8359, 0.6685, 0.6482], ["Al", 0.9539, 0.7621, 0.8905], ["Ti", 0.5209, 0.1636, 0.944], ["Al", 0.5131, 0.2797, 0.8814], ["O", 0.5796, 0.402, 0.7612], ["O", 0.9334, 0.6213, 0.9145], ["O", 0.8649, 0.8958, 0.7314], ["O", 0.5077, 0.5255, 0.811], ["O", 0.5872, 0.8835, 0.6974], ["O", 0.6015, 0.1267, 0.6949], ["O", 0.5062, 0.1201, 0.7488], ["O", 0.8261, 0.0033, 0.9166], ["Ti", 0.6684, 0.5292, 0.6765], ["Ti", 0.9955, 0.1343, 0.9374], ["O", 0.917, 0.7043, 0.8534], ["O", 0.1622, 0.0378, 0.7497], ["Al", 0.4724, 0.6427, 0.8343], ["O", 0.6442, 0.1149, 0.9165], ["O", 0.5658, 0.7844, 0.8064], ["O", 0.664, 0.8588, 0.6475], ["O", 0.3387, 0.1669, 0.6485], ["Ti", 0.1806, 0.5948, 0.8076], ["Ti", 0.9617, 0.7751, 0.8183], ["O", 0.1556, 0.3289, 0.649], ["Al", 0.3135, 0.0416, 0.735], ["Ti", 0.5167, 0.4879, 0.7332], ["Al", 0.2854, 0.395, 0.9356], ["Al", 0.2949, 0.0038, 0.8847], ["O", 0.1543, 0.8088, 0.9615], ["O", 0.8006, 0.6087, 0.7058], ["O", 0.578, 0.6459, 0.7003], ["O", 0.9126, 0.122, 0.8144], ["Al", 0.4807, 0.6801, 0.9448], ["Ti", 0.3637, 0.7119, 0.8884], ["O", 0.6037, 0.0393, 0.8096], ["O", 0.1343, 0.9435, 0.8187], ["O", 0.6179, 0.6728, 0.755], ["O", 0.026, 0.6221, 0.8067], ["Al", 0.6968, 0.8403, 0.8924], ["O", 0.2354, 0.2465, 0.8042], ["O", 0.3255, 0.0896, 0.6978], ["O", 0.6137, 0.2133, 0.8589], ["O", 0.5325, 0.5508, 0.6487], ["O", 0.0515, 0.8408, 0.6938], ["O", 0.3649, 0.682, 0.6499], ["O", 0.8342, 0.144, 0.963], ["O", 0.6455, 0.829, 0.9641], ["Al", 0.5032, 0.8857, 0.7858], ["O", 0.782, 0.7392, 0.9027], ["O", 0.3219, 0.8749, 0.7296], ["O", 0.3406, 0.1605, 0.86], ["O", 0.0123, 0.0142, 0.963], ["O", 0.0815, 0.1279, 0.6967], ["Al", 0.6708, 0.682, 0.7931], ["O", 0.4636, 0.5035, 0.9609], ["Al", 0.1606, 0.029, 0.6746], ["Al", 0.7502, 0.5745, 0.9242], ["Al", 0.6544, 0.0279, 0.6683], ["O", 0.1403, 0.5416, 0.7557], ["O", 0.1041, 0.4093, 0.8079], ["Al", 0.0041, 0.3734, 0.7391], ["O", 0.6128, 0.4281, 0.9037], ["O", 0.9925, 0.3301, 0.7026], ["O", 0.0123, 0.507, 0.9624], ["O", 0.7091, 0.9879, 0.8646], ["O", 0.1676, 0.854, 0.6466], ["O", 0.3559, 0.4065, 0.7533], ["O", 0.1568, 0.2398, 0.9149], ["Al", 0.8876, 0.5324, 0.7776], ["Al", 0.1952, 0.726, 0.7513], ["O", 0.3124, 0.7762, 0.7848], ["Al", 0.6775, 0.9973, 0.9411], ["Al", 0.0838, 0.6555, 0.9379], ["O", 0.408, 0.92, 0.8762], ["O", 0.8096, 0.637, 0.7895]]}, "structure_after_r2scan": {"lattice_angstrom": [[9.228, 5.328, 0.0], [-9.228, 5.328, 0.0], [0.0, 0.0, 44.764]], "sites_fractional": [["Si", 0.0029, 0.5093, 0.6146], ["Si", 0.1703, 0.8408, 0.6104], ["Si", 0.0036, 0.0042, 0.6119], ["Si", 0.1655, 0.3341, 0.614], ["Si", 0.3388, 0.6712, 0.6142], ["Si", 0.3336, 0.1694, 0.6121], ["Si", 0.5029, 0.5071, 0.612], ["Si", 0.6695, 0.8409, 0.6106], ["Si", 0.5009, 0.0045, 0.6109], ["Si", 0.6655, 0.337, 0.6133], ["Si", 0.8328, 0.669, 0.6111], ["Si", 0.8352, 0.1678, 0.6126], ["C", 0.1714, 0.6716, 0.5993], ["C", 0.3358, 0.005, 0.5973], ["C", 0.1688, 0.1703, 0.598], ["C", 0.3334, 0.5019, 0.5995], ["C", 0.501, 0.8376, 0.5977], ["C", 0.5007, 0.338, 0.599], ["C", 0.6686, 0.6723, 0.5978], ["C", 0.8372, 0.0041, 0.5976], ["C", 0.6697, 0.1721, 0.5988], ["C", 0.8329, 0.5015, 0.5988], ["C", 0.9998, 0.8354, 0.5977], ["C", 0.0002, 0.3389, 0.6001], ["Si", 0.1679, 0.6671, 0.5566], ["Si", 0.3336, 0.0005, 0.5555], ["Si", 0.1672, 0.1675, 0.5561], ["Si", 0.3329, 0.4998, 0.5567], ["Si", 0.4995, 0.8337, 0.5559], ["Si", 0.4998, 0.3341, 0.5563], ["Si", 0.6671, 0.6677, 0.5557], ["Si", 0.8342, 0.0007, 0.5557], ["Si", 0.6678, 0.1683, 0.5562], ["Si", 0.8331, 0.4994, 0.5564], ["Si", 0.9995, 0.8336, 0.5557], ["Si", 0.9998, 0.3346, 0.5569], ["C", 0.1667, 0.5, 0.542], ["C", 0.3333, 0.8333, 0.542], ["C", 0.1667, 1.0, 0.542], ["C", 0.3333, 0.3333, 0.542], ["C", 0.5, 0.6667, 0.542], ["C", 0.5, 0.1667, 0.542], ["C", 0.6667, 0.5, 0.542], ["C", 0.8333, 0.8333, 0.542], ["C", 0.6667, 1.0, 0.542], ["C", 0.8333, 0.3333, 0.542], ["C", 0.0, 0.6667, 0.542], ["C", 0.0, 0.1667, 0.542], ["Si", 0.1667, 0.5, 0.4997], ["Si", 0.3333, 0.8333, 0.4997], ["Si", 0.1667, 1.0, 0.4997], ["Si", 0.3333, 0.3333, 0.4997], ["Si", 0.5, 0.6667, 0.4997], ["Si", 0.5, 0.1667, 0.4997], ["Si", 0.6667, 0.5, 0.4997], ["Si", 0.8333, 0.8333, 0.4997], ["Si", 0.6667, 1.0, 0.4997], ["Si", 0.8333, 0.3333, 0.4997], ["Si", 0.0, 0.6667, 0.4997], ["Si", 0.0, 0.1667, 0.4997], ["C", 0.1667, 0.6667, 0.4856], ["C", 0.3333, 0.0, 0.4856], ["C", 0.1667, 0.1667, 0.4856], ["C", 0.3333, 0.5, 0.4856], ["C", 0.5, 0.8333, 0.4856], ["C", 0.5, 0.3333, 0.4856], ["C", 0.6667, 0.6667, 0.4856], ["C", 0.8333, 0.0, 0.4856], ["C", 0.6667, 0.1667, 0.4856], ["C", 0.8333, 0.5, 0.4856], ["C", 0.0, 0.8333, 0.4856], ["C", 0.0, 0.3333, 0.4856], ["Si", 0.1667, 0.6667, 0.4434], ["Si", 0.3333, 0.0, 0.4434], ["Si", 0.1667, 0.1667, 0.4434], ["Si", 0.3333, 0.5, 0.4434], ["Si", 0.5, 0.8333, 0.4434], ["Si", 0.5, 0.3333, 0.4434], ["Si", 0.6667, 0.6667, 0.4434], ["Si", 0.8333, 0.0, 0.4434], ["Si", 0.6667, 0.1667, 0.4434], ["Si", 0.8333, 0.5, 0.4434], ["Si", 0.0, 0.8333, 0.4434], ["Si", 0.0, 0.3333, 0.4434], ["C", 1.0, 0.5, 0.4295], ["C", 0.1667, 0.8333, 0.4295], ["C", 0.0, 0.0, 0.4295], ["C", 0.1667, 0.3333, 0.4295], ["C", 0.3333, 0.6667, 0.4295], ["C", 0.3333, 0.1667, 0.4295], ["C", 0.5, 0.5, 0.4295], ["C", 0.6667, 0.8333, 0.4295], ["C", 0.5, 1.0, 0.4295], ["C", 0.6667, 0.3333, 0.4295], ["C", 0.8333, 0.6667, 0.4295], ["C", 0.8333, 0.1667, 0.4295], ["Si", 1.0, 0.5, 0.3872], ["Si", 0.1667, 0.8333, 0.3872], ["Si", 0.0, 0.0, 0.3872], ["Si", 0.1667, 0.3333, 0.3872], ["Si", 0.3333, 0.6667, 0.3872], ["Si", 0.3333, 0.1667, 0.3872], ["Si", 0.5, 0.5, 0.3872], ["Si", 0.6667, 0.8333, 0.3872], ["Si", 0.5, 1.0, 0.3872], ["Si", 0.6667, 0.3333, 0.3872], ["Si", 0.8333, 0.6667, 0.3872], ["Si", 0.8333, 0.1667, 0.3872], ["C", 0.1667, 0.6667, 0.3731], ["C", 0.3333, 0.0, 0.3731], ["C", 0.1667, 0.1667, 0.3731], ["C", 0.3333, 0.5, 0.3731], ["C", 0.5, 0.8333, 0.3731], ["C", 0.5, 0.3333, 0.3731], ["C", 0.6667, 0.6667, 0.3731], ["C", 0.8333, 0.0, 0.3731], ["C", 0.6667, 0.1667, 0.3731], ["C", 0.8333, 0.5, 0.3731], ["C", 0.0, 0.8333, 0.3731], ["C", 0.0, 0.3333, 0.3731], ["H", 0.1667, 0.6667, 0.3492], ["H", 0.3333, 0.0, 0.3492], ["H", 0.1667, 0.1667, 0.3492], ["H", 0.3333, 0.5, 0.3492], ["H", 0.5, 0.8333, 0.3492], ["H", 0.5, 0.3333, 0.3492], ["H", 0.6667, 0.6667, 0.3492], ["H", 0.8333, 0.0, 0.3492], ["H", 0.6667, 0.1667, 0.3492], ["H", 0.8333, 0.5, 0.3492], ["H", 0.0, 0.8333, 0.3492], ["H", 0.0, 0.3333, 0.3492], ["Si", 0.0013, 0.4975, 0.9988], ["Si", 0.1616, 0.8236, 0.9977], ["Si", 0.0008, 0.9956, 0.0001], ["Si", 0.1629, 0.3292, 0.0014], ["Si", 0.3299, 0.6647, 0.0013], ["Si", 0.3368, 0.1616, 0.9999], ["Si", 0.4912, 0.495, 0.9992], ["Si", 0.6633, 0.8289, 0.0015], ["Si", 0.5002, 0.9948, 0.0018], ["Si", 0.6679, 0.3311, 0.0001], ["Si", 0.8218, 0.6553, 0.9971], ["Si", 0.8333, 0.1611, 0.0001], ["C", 0.1642, 0.663, 0.0145], ["C", 0.3302, 0.9925, 0.0133], ["C", 0.1685, 0.1631, 0.0136], ["C", 0.3289, 0.496, 0.0146], ["C", 0.4989, 0.8303, 0.0154], ["C", 0.5001, 0.3326, 0.0132], ["C", 0.6605, 0.6606, 0.0132], ["C", 0.833, 0.9952, 0.0141], ["C", 0.6672, 0.164, 0.0141], ["C", 0.8332, 0.497, 0.0131], ["C", 0.9942, 0.8252, 0.0118], ["C", 0.9965, 0.3288, 0.0138], ["Si", 0.166, 0.6662, 0.0561], ["Si", 0.3321, 0.9979, 0.0559], ["Si", 0.1674, 0.1659, 0.0561], ["Si", 0.3326, 0.4993, 0.0565], ["Si", 0.4995, 0.8329, 0.0569], ["Si", 0.5001, 0.3339, 0.0559], ["Si", 0.6655, 0.6652, 0.0559], ["Si", 0.8333, 0.9991, 0.0563], ["Si", 0.6674, 0.1667, 0.0563], ["Si", 0.8336, 0.4998, 0.0556], ["Si", 0.9985, 0.8311, 0.0551], ["Si", 0.999, 0.3328, 0.0561], ["C", 0.1667, 0.5, 0.0702], ["C", 0.3333, 0.8333, 0.0702], ["C", 0.1667, 1.0, 0.0702], ["C", 0.3333, 0.3333, 0.0702], ["C", 0.5, 0.6667, 0.0702], ["C", 0.5, 0.1667, 0.0702], ["C", 0.6667, 0.5, 0.0702], ["C", 0.8333, 0.8333, 0.0702], ["C", 0.6667, 1.0, 0.0702], ["C", 0.8333, 0.3333, 0.0702], ["C", 0.0, 0.6667, 0.0702], ["C", 0.0, 0.1667, 0.0702], ["Si", 0.1667, 0.5, 0.1125], ["Si", 0.3333, 0.8333, 0.1125], ["Si", 0.1667, 1.0, 0.1125], ["Si", 0.3333, 0.3333, 0.1125], ["Si", 0.5, 0.6667, 0.1125], ["Si", 0.5, 0.1667, 0.1125], ["Si", 0.6667, 0.5, 0.1125], ["Si", 0.8333, 0.8333, 0.1125], ["Si", 0.6667, 1.0, 0.1125], ["Si", 0.8333, 0.3333, 0.1125], ["Si", 0.0, 0.6667, 0.1125], ["Si", 0.0, 0.1667, 0.1125], ["C", 0.1667, 0.6667, 0.1266], ["C", 0.3333, 0.0, 0.1266], ["C", 0.1667, 0.1667, 0.1266], ["C", 0.3333, 0.5, 0.1266], ["C", 0.5, 0.8333, 0.1266], ["C", 0.5, 0.3333, 0.1266], ["C", 0.6667, 0.6667, 0.1266], ["C", 0.8333, 0.0, 0.1266], ["C", 0.6667, 0.1667, 0.1266], ["C", 0.8333, 0.5, 0.1266], ["C", 0.0, 0.8333, 0.1266], ["C", 0.0, 0.3333, 0.1266], ["Si", 0.1667, 0.6667, 0.1688], ["Si", 0.3333, 0.0, 0.1688], ["Si", 0.1667, 0.1667, 0.1688], ["Si", 0.3333, 0.5, 0.1688], ["Si", 0.5, 0.8333, 0.1688], ["Si", 0.5, 0.3333, 0.1688], ["Si", 0.6667, 0.6667, 0.1688], ["Si", 0.8333, 0.0, 0.1688], ["Si", 0.6667, 0.1667, 0.1688], ["Si", 0.8333, 0.5, 0.1688], ["Si", 0.0, 0.8333, 0.1688], ["Si", 0.0, 0.3333, 0.1688], ["C", 1.0, 0.5, 0.1827], ["C", 0.1667, 0.8333, 0.1827], ["C", 0.0, 0.0, 0.1827], ["C", 0.1667, 0.3333, 0.1827], ["C", 0.3333, 0.6667, 0.1827], ["C", 0.3333, 0.1667, 0.1827], ["C", 0.5, 0.5, 0.1827], ["C", 0.6667, 0.8333, 0.1827], ["C", 0.5, 1.0, 0.1827], ["C", 0.6667, 0.3333, 0.1827], ["C", 0.8333, 0.6667, 0.1827], ["C", 0.8333, 0.1667, 0.1827], ["Si", 1.0, 0.5, 0.225], ["Si", 0.1667, 0.8333, 0.225], ["Si", 0.0, 0.0, 0.225], ["Si", 0.1667, 0.3333, 0.225], ["Si", 0.3333, 0.6667, 0.225], ["Si", 0.3333, 0.1667, 0.225], ["Si", 0.5, 0.5, 0.225], ["Si", 0.6667, 0.8333, 0.225], ["Si", 0.5, 1.0, 0.225], ["Si", 0.6667, 0.3333, 0.225], ["Si", 0.8333, 0.6667, 0.225], ["Si", 0.8333, 0.1667, 0.225], ["C", 0.1667, 0.6667, 0.2391], ["C", 0.3333, 0.0, 0.2391], ["C", 0.1667, 0.1667, 0.2391], ["C", 0.3333, 0.5, 0.2391], ["C", 0.5, 0.8333, 0.2391], ["C", 0.5, 0.3333, 0.2391], ["C", 0.6667, 0.6667, 0.2391], ["C", 0.8333, 0.0, 0.2391], ["C", 0.6667, 0.1667, 0.2391], ["C", 0.8333, 0.5, 0.2391], ["C", 0.0, 0.8333, 0.2391], ["C", 0.0, 0.3333, 0.2391], ["H", 0.1667, 0.6667, 0.263], ["H", 0.3333, 0.0, 0.263], ["H", 0.1667, 0.1667, 0.263], ["H", 0.3333, 0.5, 0.263], ["H", 0.5, 0.8333, 0.263], ["H", 0.5, 0.3333, 0.263], ["H", 0.6667, 0.6667, 0.263], ["H", 0.8333, 0.0, 0.263], ["H", 0.6667, 0.1667, 0.263], ["H", 0.8333, 0.5, 0.263], ["H", 0.0, 0.8333, 0.263], ["H", 0.0, 0.3333, 0.263], ["O", 0.445, 0.1901, 0.8049], ["O", 0.8287, 0.1403, 0.6495], ["O", 0.8113, 0.8241, 0.8143], ["Al", 0.6652, 0.7958, 0.7278], ["Al", 0.6021, 0.1842, 0.8176], ["Al", 0.2697, 0.103, 0.8227], ["O", 0.0238, 0.196, 0.7554], ["O", 0.5938, 0.893, 0.7515], ["Al", 0.6566, 0.2665, 0.7574], ["O", 0.0065, 0.5434, 0.6504], ["O", 0.2137, 0.6755, 0.9083], ["O", 0.5556, 0.6962, 0.8685], ["Al", 0.4221, 0.3394, 0.7881], ["Al", 0.0753, 0.2316, 0.7931], ["O", 0.5475, 0.8171, 0.9157], ["O", 0.3405, 0.6724, 0.9653], ["O", 0.5127, 0.0213, 0.6476], ["Al", 0.9318, 0.744, 0.7253], ["O", 0.4208, 0.1302, 0.908], ["O", 0.3682, 0.1607, 0.9637], ["O", 0.3054, 0.6156, 0.8458], ["O", 0.3685, 0.549, 0.9149], ["O", 0.0123, 0.6718, 0.7509], ["O", 0.7832, 0.6253, 0.9618], ["Al", 0.0083, 0.6977, 0.6644], ["O", 0.5253, 0.3541, 0.6987], ["O", 0.1205, 0.8963, 0.8922], ["Al", 0.5233, 0.9656, 0.723], ["Al", 0.0398, 0.0605, 0.7333], ["Al", 0.0182, 0.1775, 0.6721], ["O", 0.6437, 0.3371, 0.651], ["O", 0.0166, 0.0148, 0.6486], ["O", 0.8449, 0.3646, 0.7468], ["Ti", 0.7501, 0.9618, 0.8232], ["O", 0.1542, 0.3222, 0.9647], ["O", 0.5241, 0.005, 0.9644], ["Al", 0.5203, 0.6985, 0.6683], ["Al", 0.4908, 0.1697, 0.6742], ["Al", 0.6008, 0.0455, 0.879], ["O", 0.7341, 0.3174, 0.7953], ["O", 0.6629, 0.3185, 0.9629], ["O", 0.8334, 0.6602, 0.6487], ["Al", 0.9543, 0.7489, 0.89], ["Ti", 0.5219, 0.1606, 0.9436], ["Al", 0.5157, 0.2655, 0.8805], ["O", 0.5812, 0.3818, 0.7604], ["O", 0.9351, 0.6111, 0.9147], ["O", 0.8657, 0.8745, 0.7311], ["O", 0.5098, 0.5053, 0.812], ["O", 0.5894, 0.8694, 0.6974], ["O", 0.6081, 0.1135, 0.6962], ["O", 0.5018, 0.0946, 0.749], ["O", 0.8258, 0.9945, 0.9167], ["Ti", 0.6615, 0.5092, 0.676], ["Ti", 0.995, 0.1286, 0.9375], ["O", 0.9143, 0.6898, 0.853], ["O", 0.1608, 0.0111, 0.7497], ["Al", 0.4745, 0.623, 0.8353], ["O", 0.645, 0.1059, 0.9159], ["O", 0.562, 0.7619, 0.8071], ["O", 0.6614, 0.8497, 0.6475], ["O", 0.3351, 0.1546, 0.6488], ["Ti", 0.1824, 0.5867, 0.8124], ["Ti", 0.9599, 0.7557, 0.8174], ["O", 0.1485, 0.3174, 0.6496], ["Al", 0.3092, 0.0121, 0.7342], ["Ti", 0.5155, 0.4672, 0.7327], ["Al", 0.2865, 0.3881, 0.9363], ["Al", 0.2967, 0.991, 0.8841], ["O", 0.1538, 0.8054, 0.9617], ["O", 0.7913, 0.5865, 0.7064], ["O", 0.5745, 0.6312, 0.7005], ["O", 0.9137, 0.1158, 0.8139], ["Al", 0.4815, 0.6742, 0.9454], ["Ti", 0.3656, 0.7014, 0.8891], ["O", 0.5949, 0.013, 0.8089], ["O", 0.1356, 0.9216, 0.8192], ["O", 0.6181, 0.6531, 0.755], ["O", 0.0186, 0.5959, 0.8073], ["Al", 0.6994, 0.8299, 0.8925], ["O", 0.2334, 0.2291, 0.8047], ["O", 0.3316, 0.0561, 0.6965], ["O", 0.6136, 0.1967, 0.8577], ["O", 0.5299, 0.5396, 0.6489], ["O", 0.0503, 0.8163, 0.6951], ["O", 0.3645, 0.6765, 0.6503], ["O", 0.8344, 0.1393, 0.9629], ["O", 0.6453, 0.8261, 0.9644], ["Al", 0.4952, 0.8546, 0.785], ["O", 0.7843, 0.7283, 0.9027], ["O", 0.3228, 0.8478, 0.7305], ["O", 0.3417, 0.1461, 0.8593], ["O", 0.0119, 0.0105, 0.9633], ["O", 0.107, 0.1086, 0.697], ["Al", 0.6697, 0.6622, 0.7929], ["O", 0.4635, 0.4987, 0.9614], ["Al", 0.1694, 0.0085, 0.6735], ["Al", 0.7521, 0.5628, 0.9245], ["Al", 0.6594, 0.0194, 0.6686], ["O", 0.1378, 0.5076, 0.7371], ["O", 0.127, 0.4133, 0.8011], ["Al", 0.9913, 0.3328, 0.7325], ["O", 0.616, 0.4132, 0.9036], ["O", 0.9419, 0.2231, 0.7017], ["O", 0.0137, 0.5037, 0.9629], ["O", 0.7124, 0.9751, 0.8636], ["O", 0.1585, 0.8527, 0.647], ["O", 0.3579, 0.387, 0.754], ["O", 0.158, 0.2333, 0.9155], ["Al", 0.8825, 0.506, 0.7769], ["Al", 0.187, 0.6816, 0.746], ["O", 0.3017, 0.7263, 0.7831], ["Al", 0.6787, 0.9919, 0.941], ["Al", 0.087, 0.6515, 0.9385], ["O", 0.411, 0.9079, 0.876], ["O", 0.8074, 0.6148, 0.7898]]}, "definitions": "The barrier for holes is the channel's valence edge less the insulator's, and that for electrons is the insulator's conduction edge less the channel's. By our own rule, the glass's valence edge passes over one filled level for every 20 anions, which in oxides usually puts it 0.2 to 0.7 eV under the highest, and with nitrogen can put it further. Its conduction edge passes over up to as many empty levels that are spread over fewer than ten atoms.", "run_times": ["r²SCAN and HSE06 on the channel's crystal (8 atoms): 8 s on 16 vCPUs (Intel Xeon).", "melt, quench and vibrations of the glass with PET-MAD, 6 runs (117 atoms): 1,139 to 1,204 s each on 4 vCPUs (Intel Xeon).", "r²SCAN relaxation of the glass in the DFT code, 6 runs (117 atoms): 172 to 680 s each on 16 vCPUs (AMD EPYC, Intel Xeon).", "levels of the glass in the DFT code, once with HSE06 and twice with dielectric-dependent PBE0, 6 runs (117 atoms): 210 to 465 s each on 16 vCPUs (AMD EPYC).", "melt and quench of the insulator on the channel with PET-MAD, 10 runs (284 atoms): 703 to 1,539 s each on 16 vCPUs (AMD EPYC, Intel Xeon).", "r²SCAN relaxation of the stack in the DFT code, 10 runs (380 atoms): 174 to 293 s each on 16 vCPUs (AMD EPYC, Intel Xeon)."]}